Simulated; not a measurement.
{"formula": "FePd5Cu4", "space_group": "P4/mmm", "property": "optical response and colour of a metal", "method": {"name": "r²SCAN", "program": "dft", "known_error": "In our tests on 21 metals, its reflectance near 633 nm missed the measured one by 4 percentage points in the median, but by 19 to 28 in copper, TiN and AuAl₂, and in an earlier test by 38 in VN."}, "notes": ["The spectrum is that of independent particles, without local fields or spin–orbit coupling. The free electrons' damping isn't calculated, but taken as 0.1 eV. The transitions between bands are smeared by 0.1 eV, and their lifetimes, which would smooth peaks and dips, are left out.", "A reflectance is a flat surface's at normal incidence, and the colour is that of its mirror reflection in daylight. They and ε are means over polarisations. The film is free-standing and has that mean ε, and the sunlight is AM1.5G. The sphere is far smaller than the wavelength, and a value for a range is a mean over photon energy.", "r²SCAN puts the filled d bands of Cu too high, so any transitions from them begin too low, in a true metal by some tenths of an eV. These are the figures of the magnetic order that is given, and can change much with that order. The plasma energy and colour can be far off if the moments are false.", "The lowest plasmon is taken as the first energy at which ε₁ rises through zero with an ε₂ under 2, or under 5 if that zero is sharp.", "The remaining notes are on the crystal's structure and ground state.", "r²SCAN puts the magnetic metals Cr, Fe and Co too low in energy beside many of their compounds, so one that has been made can seem unstable, most of all where that element is among its competing phases.", "r²SCAN can give a metal moments that are too large, or that the real one lacks, and can choose the wrong order."], "caution": "The crystal's structure or ground state is in some doubt; see the notes after the results.", "values": {"unscreened_plasma_energy_of_free_electrons_eV": 4.93, "polarisation_of_plasmon_and_onset": "none, as they are those of the mean ε", "lowest_plasmon_eV": null, "interband_onset_eV": null, "reflectance_percent": {"450 nm": 57, "550 nm": 61, "633 nm": 66, "650 nm": 67}, "permittivity_at_633_nm": {"ε1": -11, "ε2": 21}, "interband_ε2": {"0.5 eV": 45, "0.75 eV": 42, "1 eV": 43, "1.25 eV": 39, "1.5 eV": 32, "2 eV": 19, "3 eV": 11, "5 eV": 5.3}, "plasmonic_quality_−ε1/ε2_at_633_nm": 0.54, "colour_CIELAB": {"L*": 83, "a*": 1, "b*": 4, "C*": 4}, "sunlight_absorbed_by_an_opaque_piece_percent": 35, "daylight_through_a_10_nm_film_percent": 24, "width_of_hyperbolic_range_eV": 0.0, "absorption_of_a_small_sphere_in_water_um2_per_um3": {"400 to 700 nm": 18, "700 to 1350 nm": 4.0}, "mean_interband_ε2_from_800_to_2500_nm": 40}, "structure": {"cell": {"a": 3.02, "c": 14.651}, "sites": [["Fe", "1a", 0, 0, 0], ["Pd", "1d", 0.5, 0.5, 0.5], ["Pd", "2h", 0.5, 0.5, 0.1003], ["Pd", "2h", 0.5, 0.5, 0.3006], ["Cu", "2g", 0, 0, 0.203], ["Cu", "2g", 0, 0, 0.4009]], "relaxed_in": "r²SCAN", "starting_structure": "a calculated one from the Open Quantum Materials Database"}, "ground_state": {"method": "r²SCAN", "program": "dft", "energy_above_hull_meV_per_atom": 14, "magnetic_order": "ferromagnetic", "kind_of_order_is_decided_in_this_method": false}, "notes_on_the_results": {"notes": ["The mean ε₁ first rises through zero at 7.43 eV, but with an ε₂ of 2.4 that is too damped to count as a plasmon. With such a loss a zero counts only if its width is under a fifth of its energy, and this one's width is 5.29 eV. The mean ε has no plasmon up to 24 eV.", "The mean ε₂ of the transitions between bands is already over 1 at 0.3 eV, the lowest energy that is looked at, so no onset is given.", "The absorption of a small sphere of it in water has no strong, clear peak between 0.5 and 5 eV, but rises to 87 μm² per μm³ by 5 eV. The sphere's plasmon needs ε₁ near −3.5 and a small ε₂.", "The remaining notes are on the crystal's structure and ground state.", "The magnetic order is undecided, since the lowest states are too close to rank with confidence."]}, "run_times": {"this_property": ["r²SCAN single point with independent-particle optics (10 atoms, 676 k-points, 338-point k-mesh for the optics, 168 bands, k·p interpolation between the k-points, spin-polarised): 5.5 min on 4 vCPUs (AMD EPYC)."]}}